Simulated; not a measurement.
{"formula": "SrCu2Sn2", "space_group": "C2/m", "property": "surface energy and work function", "of": {"face": "(4 0 -1)", "termination": "Cu, with SrSn2 at 0.47 Å beneath it as cut"}, "method": {"name": "r²SCAN on a slab", "program": "dft", "known_error": "In our r²SCAN tests, work functions were 0.2 eV too low on average and up to 0.7 (37 faces of 16 crystals), and five elements' mean surface energies within 21% of measurement; compounds' are untested."}, "notes": ["The surface stress is rough: in our test on one face of a metal, it went from 0.8 to 1.9 N/m with the mesh and the thickness.", "The cut breaks 14.5 Sr–Cu (3.19 to 3.36 Å), 9.7 Sr–Sn (3.71 Å), 4.8 Cu–Sn (2.64 Å) and 2.4 Sn–Sn (3.16 Å) bonds per nm², for the two new faces together.", "The slab is bare and stoichiometric. A learned potential (PET-OMat) chose its cut and starting positions, from which r²SCAN relaxed it. A reconstruction may have been missed, and no other thickness was tried.", "The values leave out spin–orbit coupling."], "caution": "The crystal's structure or ground state is in some doubt; see the notes after the results.", "structure": {"cell": {"a": 11.261, "b": 4.305, "c": 4.846, "beta": 107.93}, "sites": [["Sr", "2a", 0, 0, 0], ["Cu", "4i", 0.2592, 0, 0.862], ["Sn", "4i", 0.3533, 0, 0.4262]], "relaxed_in": "r²SCAN", "starting_structure": "a calculated one from the Materials Project", "slab": {"atoms": 30, "thickness_A": 16.2, "surface_cell": {"a": 4.3, "b": 9.83, "gamma": 77.4}}}, "values": {"surface_energy_J_per_m2": 0.62, "work_function_eV": 3.58, "tensile_surface_stress_averaged_over_directions_N_per_m": 0.4, "outer_atoms_move_out_from_slab_middle_A": {"Cu": -0.3}}, "ground_state": {"method": "r²SCAN", "program": "dft", "energy_above_hull_meV_per_atom": 0, "magnetic_order": "none"}, "notes_on_the_results": {"notes": ["The remaining notes are on the crystal's structure and ground state.", "Learned potentials relaxed some other structures of this formula and put them higher, and DFT didn't calculate them, so one may still be lower."]}, "run_times": {"this_property": ["The learned potential PET-OMat, first guess at the structure, which DFT may not use (5 atoms): 8 s on 4 vCPUs (Intel Xeon).", "The learned potential PET-OMat, screening and relaxations of candidate slabs, 3 runs (at most 112 atoms): from 32 s (1 face) to 1.9 min (12 faces) on 16 vCPUs, summing to 3.0 min.", "r²SCAN relaxation in a fixed cell, 4 runs (cell with vacuum): from 25 s (15 atoms, 81 k-points, 5 steps) to 67 s (30 atoms, 36 k-points, 4 steps) on 16 vCPUs (AMD EPYC), summing to 2.8 min.", "r²SCAN single point, 2 runs (30 atoms, cell with vacuum): 5 s (81 k-points) and 5 s (78 k-points) on one H100 GPU.", "r²SCAN single point, 2 runs: 87 s (10 atoms, 1,053 k-points) and 2.5 min (5 atoms, 1,872 k-points) on 4 vCPUs (Intel Xeon).", "r²SCAN single point, 4 runs: from 18 s (5 atoms, 2,028 k-points) to 48 s (15 atoms, 156 k-points, cell with vacuum) on 16 vCPUs (AMD EPYC), summing to 1.8 min.", "Together these used 2.3 vCPU-hours and 9 s of an H100.", "These runs were for 4 cuts of its faces together."]}}